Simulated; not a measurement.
{"material": "CuAl₂ on AlGaSb₂(001)", "family": "metallic compounds on III–V and II–VI semiconductors", "design": {"semiconductor": "AlGaSb2", "face": "(001)", "contact": "CuAl2"}, "name": "CuAl₂ on AlGaSb₂(001)", "semiconductor": "AlGaSb2", "semiconductor_face": "(001)", "contact": "CuAl2", "contact_structure": "relaxed from COD 9012196", "contact_space_group": "I4/mcm", "spin": "none, so any magnetic order is left out", "terminating_element": null, "segregated_element": null, "method": "Periodic cells of alternating semiconductor and contact, each with two interfaces and its own orientation of the contact, which takes the strain. The learned potential PET-MAD chose each cell's endings and arrangement. Our DFT code then relaxed all but the semiconductor's middle in r²SCAN (PAW, 480 eV). A barrier joins r²SCAN's Fermi level to the bulk's HSE06 band edges through the electrostatic potential in that middle, with spin–orbit coupling in the valence edge. It and the interface energy are means of the cell's two interfaces. The interface energy is against the bulk semiconductor and the strained contact, whose strain energy is the learned potential's, at the chemical potentials given, which are in the middle of any range that is left free, and against the pure element for any added atoms. That with no reservoir has each cell at the potentials that favour it least, of those that the two crystals allow with the difference between the two mixed elements held as given. A relaxation has settled once its forces are under 0.12 eV/Å and the next step promises under 0.03 eV, or once they are under 0.35 eV/Å and two steps have gained under 0.03 eV.", "check_against_measurements": {"summary": "This method failed its comparison with measurements on such contacts. Against 47 published barriers of cleanly laid contacts on III–V crystals, nearly all pure metals and two on an antimony-covered face, it was 0.30 eV off (root mean square), and 0.19 eV too low on average. The difference between two contacts on one crystal was 0.22 eV off, which is worse than the 0.17 eV of predicting none, though the difference between two semiconductors under one metal did beat that. These compounds, the ordered alloys and interface energies are unchecked. So these values are this method's, and aren't known to be a real contact's.", "properties": {}}, "notes": ["every interface is clean and at 0 K; the search lets the outer 3 to 4 Å of each crystal mix, which for a reactive metal can take up most or all of the contact, as that may be only 11 Å thick", "the search is short and can miss the lowest arrangement, and the barriers have no image lowering or band bending", "the k-mesh is shifted to leave out the zone's centre, so states at a band's very edge aren't sampled; a negative barrier means that the Fermi level lies in the band, and its size is rough", "VASP supplied the band edges' small steps from the k-mesh to the true extrema, and the spin–orbit shift", "the two mixed elements' chemical potentials differ as the energies of formation of AlSb and GaSb do, or as nearly as the contact allows", "AlGaSb₂ is an ordered crystal, which stands for the alloy with equal parts", "a parent compound's calculated gap is 0.2 to 0.4 eV too narrow, so this crystal's is probably narrower than the real alloy's"], "caution": "Some of these results are doubtful; see the notes after them.", "electron_barrier_eV": 0.47, "hole_barrier_eV": 0.38, "hse06_band_gap_eV": 0.85, "interface_energy_J_per_m2": 0.85, "interface_energy_with_no_reservoir_J_per_m2": 0.89, "values_are": "means over the cells", "cells_without_a_result": 0, "barrier_standard_error_eV": 0.1, "barrier_standard_error_is": "from the 0.14 eV by which such a contact's cells usually scatter", "chemical_potentials_against_the_elements_eV": {"Al": -0.16, "Ga": -0.08, "Sb": -0.38, "Cu": -0.17}, "cells": [{"contact_face": "(001)", "contact_strains_percent": [2.8, 2.7], "area_angstrom2": 38.0, "formula": "Al28Cu12Ga8Sb16", "electron_barrier_eV": 0.47, "hole_barrier_eV": 0.37, "interface_energy_J_per_m2": 0.78, "rough_electron_barriers_at_the_semiconductors_upper_and_lower_faces_from_the_field_in_its_middle_eV": [0.65, 0.3], "k_mesh": [4, 4, 1], "largest_force_eV_per_angstrom": 0.044, "relaxation_settled": true, "thickest_mixed_layer_angstrom": 0.0, "contact_atoms": 32, "contact_atoms_over_3.6_angstrom_from_the_semiconductors": 22, "structure_from_the_learned_potential": {"lattice_angstrom": [[4.358, 4.358, 0.0], [-4.358, 4.358, 0.0], [2.167, -0.016, 37.458]], "species": ["Cu", "Cu", "Al", "Al", "Al", "Al", "Cu", "Cu", "Al", "Al", "Sb", "Sb", "Ga", "Ga", "Sb", "Sb", "Al", "Al", "Sb", "Sb", "Ga", "Ga", "Sb", "Sb", "Al", "Al", "Sb", "Sb", "Ga", "Ga", "Sb", "Sb", "Al", "Al", "Sb", "Sb", "Ga", "Ga", "Sb", "Sb", "Cu", "Cu", "Al", "Al", "Al", "Al", "Cu", "Cu", "Al", "Al", "Al", "Al", "Cu", "Cu", "Al", "Al", "Al", "Al", "Cu", "Cu", "Al", "Al", "Al", "Al"], "cartesian_positions_angstrom": [[0.006, 6.555, -14.162], [0.004, 2.194, -14.162], [-2.173, 5.73, -13.02], [-2.175, 3.023, -13.012], [3.616, 4.373, -12.989], [0.724, 4.372, -12.975], [-0.004, 6.556, -11.793], [-0.004, 2.188, -11.793], [2.179, 5.69, -10.779], [2.177, 3.047, -10.772], [-0.0, 6.54, -9.227], [0.003, 2.178, -9.226], [0.043, 0.001, -7.704], [-0.044, 4.359, -7.707], [2.179, 4.358, -6.152], [-2.179, 4.358, -6.152], [2.179, 2.179, -4.608], [2.179, 6.537, -4.608], [0.0, 6.537, -3.064], [0.0, 2.179, -3.064], [0.0, 0.0, -1.532], [0.0, 4.358, -1.532], [2.179, 4.358, 0.0], [-2.179, 4.358, 0.0], [2.179, 2.179, 1.544], [2.179, 6.537, 1.544], [0.0, 6.537, 3.088], [0.0, 2.179, 3.088], [0.0, 0.0, 4.62], [0.0, 4.358, 4.62], [2.179, 4.358, 6.152], [-2.179, 4.358, 6.152], [2.176, 2.179, 7.694], [2.176, 6.537, 7.694], [-0.004, 6.531, 9.236], [-0.004, 2.174, 9.237], [-0.004, 8.709, 10.773], [-0.002, 4.354, 10.784], [-2.196, 4.352, 12.306], [2.191, 4.353, 12.309], [-2.185, 6.529, 13.738], [-2.175, 2.172, 13.739], [3.009, 4.353, 15.025], [-3.004, 4.356, 15.025], [0.0, 5.751, 15.046], [-0.003, 2.985, 15.048], [2.173, 2.18, 16.153], [-2.18, 2.178, 16.154], [-0.002, 7.356, 17.39], [-1.383, 4.359, 17.342], [0.0, 1.365, 17.389], [1.378, 4.361, 17.34], [2.176, 2.179, 18.542], [-2.183, 2.179, 18.543], [-0.003, 2.983, 19.736], [2.976, 4.359, 19.736], [-0.001, 5.74, 19.738], [-2.981, 4.361, 19.735], [-2.184, 2.181, 20.918], [2.174, 2.182, 20.918], [-0.006, 7.346, 22.131], [-1.374, 4.36, 22.09], [-0.004, 1.382, 22.13], [1.367, 4.362, 22.089]]}, "structure_relaxed_in_r2scan": {"lattice_angstrom": [[4.358, 4.358, 0.0], [-4.358, 4.358, 0.0], [2.168, -0.017, 37.398]], "species": ["Cu", "Cu", "Al", "Al", "Al", "Al", "Cu", "Cu", "Al", "Al", "Sb", "Sb", "Ga", "Ga", "Sb", "Sb", "Al", "Al", "Sb", "Sb", "Ga", "Ga", "Sb", "Sb", "Al", "Al", "Sb", "Sb", "Ga", "Ga", "Sb", "Sb", "Al", "Al", "Sb", "Sb", "Ga", "Ga", "Sb", "Sb", "Cu", "Cu", "Al", "Al", "Al", "Al", "Cu", "Cu", "Al", "Al", "Al", "Al", "Cu", "Cu", "Al", "Al", "Al", "Al", "Cu", "Cu", "Al", "Al", "Al", "Al"], "cartesian_positions_angstrom": [[0.006, 6.554, -14.128], [0.005, 2.195, -14.128], [-2.175, 5.735, -12.999], [-2.175, 3.014, -12.999], [3.646, 4.374, -12.922], [0.702, 4.373, -12.912], [0.001, 6.556, -11.76], [-0.001, 2.19, -11.76], [2.178, 5.665, -10.732], [2.178, 3.072, -10.729], [0.0, 6.543, -9.204], [0.003, 2.182, -9.204], [0.029, 0.003, -7.69], [-0.03, 4.362, -7.692], [2.179, 4.358, -6.152], [-2.179, 4.358, -6.152], [2.179, 2.179, -4.608], [2.179, 6.537, -4.608], [0.0, 6.537, -3.064], [0.0, 2.179, -3.064], [0.0, 0.0, -1.532], [0.0, 4.358, -1.532], [2.179, 4.358, 0.0], [-2.179, 4.358, 0.0], [2.179, 2.179, 1.544], [2.179, 6.537, 1.544], [0.0, 6.537, 3.088], [0.0, 2.179, 3.088], [0.0, 0.0, 4.62], [0.0, 4.358, 4.62], [2.179, 4.358, 6.152], [-2.179, 4.358, 6.152], [2.178, 2.179, 7.693], [2.178, 6.537, 7.693], [-0.001, 6.538, 9.228], [-0.001, 2.176, 9.228], [-0.002, 8.715, 10.766], [-0.001, 4.357, 10.757], [-2.182, 4.358, 12.281], [2.178, 4.358, 12.281], [-2.181, 6.537, 13.738], [-2.179, 2.179, 13.738], [3.004, 4.358, 15.025], [-3.005, 4.358, 15.025], [0.0, 5.729, 15.094], [0.0, 2.997, 15.096], [2.178, 2.18, 16.129], [-2.178, 2.18, 16.129], [-0.002, 7.358, 17.411], [-1.392, 4.359, 17.359], [-0.002, 1.36, 17.41], [1.39, 4.359, 17.357], [2.177, 2.18, 18.521], [-2.182, 2.179, 18.521], [-0.004, 2.971, 19.746], [2.952, 4.359, 19.706], [-0.003, 5.745, 19.746], [-2.959, 4.359, 19.705], [-2.184, 2.18, 20.899], [2.175, 2.18, 20.899], [-0.006, 7.33, 22.09], [-1.368, 4.358, 22.086], [-0.006, 1.39, 22.089], [1.357, 4.358, 22.085]]}}, {"contact_face": "(211)", "contact_strains_percent": [4.3, -1.2], "area_angstrom2": 76.0, "formula": "Al66Cu25Ga20Sb36", "electron_barrier_eV": 0.47, "hole_barrier_eV": 0.38, "interface_energy_J_per_m2": 0.92, "k_mesh": [4, 4, 1], "largest_force_eV_per_angstrom": 0.033, "relaxation_settled": true, "thickest_mixed_layer_angstrom": 1.3, "contact_atoms": 73, "contact_atoms_over_3.6_angstrom_from_the_semiconductors": 49, "structure_from_the_learned_potential": {"lattice_angstrom": [[-8.716, 0.0, 0.0], [-4.358, -8.716, 0.0], [-2.14, -3.448, 42.793]], "species": ["Al", "Al", "Al", "Al", "Al", "Al", "Al", "Al", "Cu", "Cu", "Cu", "Cu", "Al", "Al", "Al", "Al", "Al", "Al", "Ga", "Al", "Cu", "Cu", "Cu", "Al", "Ga", "Ga", "Ga", "Sb", "Sb", "Sb", "Sb", "Al", "Al", "Al", "Al", "Sb", "Sb", "Sb", "Sb", "Ga", "Ga", "Ga", "Ga", "Sb", "Sb", "Sb", "Sb", "Al", "Al", "Al", "Al", "Sb", "Sb", "Sb", "Sb", "Ga", "Ga", "Ga", "Ga", "Sb", "Sb", "Sb", "Sb", "Al", "Al", "Al", "Al", "Sb", "Sb", "Sb", "Sb", "Ga", "Ga", "Ga", "Ga", "Sb", "Sb", "Sb", "Sb", "Al", "Al", "Al", "Al", "Sb", "Sb", "Sb", "Sb", "Ga", "Ga", "Ga", "Ga", "Sb", "Sb", "Sb", "Sb", "Al", "Al", "Al", "Cu", "Cu", "Al", "Al", "Al", "Al", "Al", "Al", "Cu", "Al", "Cu", "Cu", "Cu", "Al", "Al", "Al", "Al", "Al", "Al", "Al", "Al", "Cu", "Cu", "Cu", "Cu", "Al", "Al", "Al", "Al", "Al", "Al", "Al", "Al", "Cu", "Cu", "Cu", "Cu", "Al", "Al", "Al", "Al", "Al", "Al", "Al", "Al", "Cu", "Cu", "Cu", "Cu"], "cartesian_positions_angstrom": [[-6.546, -1.339, -18.737], [-4.362, -5.432, -18.655], [-10.123, -6.886, -18.469], [-3.613, -2.554, -18.365], [-7.285, -6.881, -18.303], [-9.422, -2.5, -18.249], [-4.376, -8.116, -18.049], [-6.564, -3.91, -17.81], [-4.345, -0.205, -17.769], [-10.869, -4.533, -17.684], [-10.932, -8.566, -16.815], [-4.298, -4.156, -16.396], [-2.218, -0.27, -16.317], [-8.736, -4.864, -16.251], [-5.791, -6.225, -16.128], [-7.973, -1.827, -16.041], [-11.621, -6.266, -16.066], [-5.202, -1.825, -16.053], [-2.076, -2.884, -15.775], [-8.842, -7.485, -15.692], [-4.384, -8.173, -15.577], [-6.579, -3.912, -15.279], [-10.903, -8.251, -14.473], [-4.287, -3.406, -13.963], [-8.752, -3.359, -13.85], [-4.327, -0.661, -13.733], [-8.69, -0.784, -13.541], [-6.494, -4.285, -12.514], [-2.183, -4.287, -12.443], [-2.188, -0.079, -12.253], [-6.484, -0.054, -12.022], [-6.523, -6.488, -10.911], [-10.901, -6.427, -10.788], [-2.203, -2.236, -10.71], [-6.527, -2.316, -10.688], [-8.685, -6.489, -9.289], [-4.383, -6.505, -9.273], [-8.728, -2.207, -9.201], [-4.358, -2.21, -9.165], [-8.712, -4.365, -7.674], [-4.363, -4.377, -7.661], [-4.359, 0.03, -7.711], [-0.0, 0.011, -7.711], [-2.179, -4.358, -6.152], [-6.537, -4.358, -6.152], [-6.537, 0.0, -6.152], [-2.179, 0.0, -6.152], [-10.896, -6.537, -4.608], [-6.537, -6.537, -4.608], [-6.537, -2.179, -4.608], [-2.179, -2.179, -4.608], [-8.716, -6.537, -3.064], [-4.358, -6.537, -3.064], [-4.358, -2.179, -3.064], [-8.716, -2.179, -3.064], [-8.716, -4.358, -1.532], [-4.358, -4.358, -1.532], [-4.358, 0.0, -1.532], [0.0, 0.0, -1.532], [-2.179, -4.358, 0.0], [-6.537, -4.358, 0.0], [-6.537, 0.0, 0.0], [-2.179, 0.0, 0.0], [-10.896, -6.537, 1.544], [-6.537, -6.537, 1.544], [-6.537, -2.179, 1.544], [-2.179, -2.179, 1.544], [-8.716, -6.537, 3.088], [-4.358, -6.537, 3.088], [-4.358, -2.179, 3.088], [-8.716, -2.179, 3.088], [-8.716, -4.358, 4.62], [-4.358, -4.358, 4.62], [-4.358, 0.0, 4.62], [0.0, 0.0, 4.62], [-2.179, -4.358, 6.152], [-6.537, -4.358, 6.152], [-6.537, 0.0, 6.152], [-2.179, 0.0, 6.152], [-10.902, -6.541, 7.733], [-6.539, -6.542, 7.739], [-6.537, -2.177, 7.648], [-2.191, -2.178, 7.643], [-8.725, -2.158, 9.133], [-4.361, -2.164, 9.163], [-4.358, -6.543, 9.323], [-8.725, -6.554, 9.322], [-8.716, -4.256, 10.725], [-4.373, -4.266, 10.766], [-8.721, -0.093, 10.797], [-4.355, -0.09, 10.818], [-2.164, -4.193, 12.288], [-6.562, -4.112, 12.285], [-2.171, -0.189, 12.348], [-6.551, -0.348, 12.36], [-10.939, -6.595, 13.356], [-6.385, -6.476, 13.46], [-2.134, -2.267, 14.262], [-6.539, -2.331, 14.286], [-4.276, -6.541, 14.809], [-8.721, -7.316, 14.914], [-11.608, -8.69, 15.224], [-5.058, -4.202, 15.329], [-5.603, -8.523, 15.411], [-7.873, -4.217, 15.43], [-4.424, -1.318, 15.457], [-8.752, -1.975, 15.665], [-10.922, -5.887, 15.849], [-6.56, -6.281, 15.866], [-2.243, -1.648, 16.787], [-8.745, -5.922, 17.027], [-6.556, -2.227, 16.996], [-4.456, -6.726, 17.329], [-10.17, -8.007, 17.481], [-3.632, -3.634, 17.55], [-7.332, -7.985, 17.591], [-9.537, -3.573, 17.601], [-8.76, -0.691, 17.896], [-6.551, -4.842, 17.934], [-10.922, -5.648, 18.229], [-4.397, -1.291, 18.036], [-4.394, -5.271, 19.312], [-6.571, -0.939, 19.23], [-8.73, -6.004, 19.519], [-2.228, -1.62, 19.421], [-8.019, -2.965, 19.788], [-5.85, -7.327, 19.805], [-11.672, -7.312, 19.944], [-5.126, -2.904, 19.904], [-2.198, -4.216, 20.247], [-8.725, -8.638, 20.205], [-6.557, -4.958, 20.43], [-8.747, -0.619, 20.419], [-8.717, -4.62, 21.584], [-2.181, -0.259, 21.591], [-4.369, -5.34, 21.806], [-6.529, -0.943, 21.78], [-3.62, -2.295, 22.091], [-10.145, -6.673, 22.114], [-7.258, -6.621, 22.23], [-9.461, -2.272, 22.189], [-6.517, -3.577, 22.52], [-4.322, -7.956, 22.559], [-2.176, -4.317, 22.732], [-8.692, -8.65, 22.75], [-4.327, -3.959, 23.892], [-10.843, -8.303, 23.944]]}, "structure_relaxed_in_r2scan": {"lattice_angstrom": [[-8.716, 0.0, 0.0], [-4.358, -8.716, 0.0], [-2.062, -3.493, 42.8]], "species": ["Al", "Al", "Al", "Al", "Al", "Al", "Al", "Al", "Cu", "Cu", "Cu", "Cu", "Al", "Al", "Al", "Al", "Al", "Al", "Ga", "Al", "Cu", "Cu", "Cu", "Al", "Ga", "Ga", "Ga", "Sb", "Sb", "Sb", "Sb", "Al", "Al", "Al", "Al", "Sb", "Sb", "Sb", "Sb", "Ga", "Ga", "Ga", "Ga", "Sb", "Sb", "Sb", "Sb", "Al", "Al", "Al", "Al", "Sb", "Sb", "Sb", "Sb", "Ga", "Ga", "Ga", "Ga", "Sb", "Sb", "Sb", "Sb", "Al", "Al", "Al", "Al", "Sb", "Sb", "Sb", "Sb", "Ga", "Ga", "Ga", "Ga", "Sb", "Sb", "Sb", "Sb", "Al", "Al", "Al", "Al", "Sb", "Sb", "Sb", "Sb", "Ga", "Ga", "Ga", "Ga", "Sb", "Sb", "Sb", "Sb", "Al", "Al", "Al", "Cu", "Cu", "Al", "Al", "Al", "Al", "Al", "Al", "Cu", "Al", "Cu", "Cu", "Cu", "Al", "Al", "Al", "Al", "Al", "Al", "Al", "Al", "Cu", "Cu", "Cu", "Cu", "Al", "Al", "Al", "Al", "Al", "Al", "Al", "Al", "Cu", "Cu", "Cu", "Cu", "Al", "Al", "Al", "Al", "Al", "Al", "Al", "Al", "Cu", "Cu", "Cu", "Cu"], "cartesian_positions_angstrom": [[-6.57, -1.33, -18.742], [-4.366, -5.465, -18.673], [-10.16, -6.886, -18.495], [-3.632, -2.563, -18.396], [-7.291, -6.872, -18.318], [-9.416, -2.491, -18.256], [-4.382, -8.133, -18.051], [-6.559, -3.911, -17.825], [-4.351, -0.218, -17.775], [-10.876, -4.53, -17.683], [-10.938, -8.558, -16.822], [-4.291, -4.15, -16.399], [-2.19, -0.272, -16.341], [-8.724, -4.871, -16.24], [-5.761, -6.216, -16.175], [-7.973, -1.824, -16.035], [-11.594, -6.27, -16.081], [-5.211, -1.804, -16.034], [-2.04, -2.904, -15.771], [-8.82, -7.499, -15.689], [-4.376, -8.15, -15.553], [-6.557, -3.884, -15.288], [-10.876, -8.264, -14.475], [-4.281, -3.355, -13.957], [-8.744, -3.361, -13.829], [-4.341, -0.657, -13.708], [-8.684, -0.8, -13.547], [-6.48, -4.29, -12.52], [-2.19, -4.286, -12.437], [-2.183, -0.069, -12.265], [-6.505, -0.059, -12.016], [-6.522, -6.493, -10.901], [-10.911, -6.42, -10.771], [-2.196, -2.23, -10.709], [-6.528, -2.331, -10.69], [-8.687, -6.491, -9.278], [-4.389, -6.505, -9.254], [-8.723, -2.212, -9.189], [-4.356, -2.211, -9.163], [-8.713, -4.369, -7.668], [-4.362, -4.375, -7.659], [-4.359, 0.024, -7.709], [0.001, 0.006, -7.705], [-2.179, -4.358, -6.152], [-6.537, -4.358, -6.152], [-6.537, 0.0, -6.152], [-2.179, 0.0, -6.152], [-10.896, -6.537, -4.608], [-6.537, -6.537, -4.608], [-6.537, -2.179, -4.608], [-2.179, -2.179, -4.608], [-8.716, -6.537, -3.064], [-4.358, -6.537, -3.064], [-4.358, -2.179, -3.064], [-8.716, -2.179, -3.064], [-8.716, -4.358, -1.532], [-4.358, -4.358, -1.532], [-4.358, 0.0, -1.532], [0.0, 0.0, -1.532], [-2.179, -4.358, 0.0], [-6.537, -4.358, 0.0], [-6.537, 0.0, 0.0], [-2.179, 0.0, 0.0], [-10.896, -6.537, 1.544], [-6.537, -6.537, 1.544], [-6.537, -2.179, 1.544], [-2.179, -2.179, 1.544], [-8.716, -6.537, 3.088], [-4.358, -6.537, 3.088], [-4.358, -2.179, 3.088], [-8.716, -2.179, 3.088], [-8.716, -4.358, 4.62], [-4.358, -4.358, 4.62], [-4.358, 0.0, 4.62], [0.0, 0.0, 4.62], [-2.179, -4.358, 6.152], [-6.537, -4.358, 6.152], [-6.537, 0.0, 6.152], [-2.179, 0.0, 6.152], [-10.898, -6.538, 7.731], [-6.54, -6.542, 7.741], [-6.538, -2.176, 7.656], [-2.19, -2.174, 7.649], [-8.728, -2.153, 9.142], [-4.36, -2.161, 9.166], [-4.353, -6.536, 9.316], [-8.728, -6.545, 9.323], [-8.713, -4.256, 10.728], [-4.367, -4.267, 10.76], [-8.727, -0.074, 10.784], [-4.374, -0.078, 10.81], [-2.163, -4.2, 12.294], [-6.555, -4.138, 12.288], [-2.183, -0.173, 12.32], [-6.573, -0.342, 12.354], [-10.954, -6.597, 13.412], [-6.431, -6.49, 13.49], [-2.142, -2.232, 14.242], [-6.544, -2.322, 14.28], [-4.304, -6.518, 14.828], [-8.769, -7.291, 14.958], [-11.621, -8.675, 15.277], [-5.116, -4.197, 15.354], [-5.608, -8.511, 15.44], [-7.914, -4.221, 15.418], [-4.45, -1.311, 15.452], [-8.77, -1.965, 15.669], [-10.951, -5.804, 15.867], [-6.591, -6.278, 15.882], [-2.266, -1.635, 16.78], [-8.762, -5.909, 17.067], [-6.568, -2.245, 17.002], [-4.459, -6.718, 17.342], [-10.17, -7.996, 17.507], [-3.646, -3.643, 17.548], [-7.332, -7.97, 17.627], [-9.554, -3.556, 17.61], [-8.766, -0.657, 17.903], [-6.549, -4.835, 17.932], [-10.931, -5.648, 18.258], [-4.403, -1.294, 18.051], [-4.395, -5.275, 19.319], [-6.571, -0.941, 19.232], [-8.733, -6.003, 19.534], [-2.228, -1.611, 19.413], [-8.009, -2.971, 19.813], [-5.845, -7.343, 19.801], [-11.659, -7.315, 19.972], [-5.103, -2.901, 19.925], [-2.2, -4.19, 20.256], [-8.723, -8.665, 20.223], [-6.543, -4.964, 20.443], [-8.733, -0.633, 20.432], [-8.702, -4.628, 21.587], [-2.157, -0.263, 21.594], [-4.333, -5.384, 21.798], [-6.499, -0.978, 21.776], [-3.588, -2.321, 22.092], [-10.12, -6.708, 22.118], [-7.238, -6.63, 22.216], [-9.437, -2.27, 22.212], [-6.472, -3.614, 22.532], [-4.276, -7.997, 22.582], [-2.136, -4.35, 22.735], [-8.652, -8.682, 22.751], [-4.263, -3.993, 23.897], [-10.778, -8.346, 23.955]]}}], "notes_on_the_results": {"notes": ["the search could add or remove atoms at the chemical potentials given, as if from a reservoir, and the interface energy includes what that gained; had the two crystals been their only source, with pure elements left over or the alloy's proportions shifted, the same cells would give 0.89 J/m², or less if those elements reacted in turn", "along (001) this ordered alloy is a stack of pure planes, and the search tried only three of each face's four endings, so which parent compound's layer meets the contact, and a surplus of up to a plane, may come from that limit or from only a slight preference"]}, "run_times": ["structure search with the learned potential PET-MAD, 2 runs (64 to 147 atoms): 481 to 959 s each on 16 vCPUs (AMD EPYC).", "r²SCAN relaxation in our DFT code, 2 runs (64 to 147 atoms): 93 to 114 s each on 16 vCPUs (AMD EPYC, Intel Xeon).", "r²SCAN single point in our DFT code (64 atoms): 82 s on 16 vCPUs (AMD EPYC).", "r²SCAN single point in our DFT code (147 atoms): 302 s on 16 vCPUs (AMD EPYC)."]}